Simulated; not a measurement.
{"formula": "InSiSe3", "space_group": "C2/m", "property": "point defect", "of": {"defect": "N on Se's site", "site": ["Se", "4i", 0.1432, 0, 0.9197]}, "method": {"name": "HSE06 supercell at one k-point, with the atoms held where r²SCAN+rVV10 left them after a search in PBEsol, and corrected for its size", "program": "VASP 6.6.1, with our DFT code for the band gap and the permittivities, our DFT code for the step to the valence-band top, and pydefect 0.10.1 for the correction", "known_error": "Only two deep acceptors' levels were checked, which were 0.06 and 0.13 eV deeper than measured; it binds localised holes less deeply than our study in r²SCAN, by up to 2 eV in the widest gaps. Any check of this hybrid's levels against measurement, here or in the notes, used r²SCAN's step from the supercell's highest filled level to the valence-band top. None was repeated with the hybrid's own step, which is used here. That step is calculated in our DFT code, and is taken to be the same in VASP."}, "notes": ["Only the nearest neighbours are listed, so longer bonds may be left out."], "caution": "Some of these results are doubtful; see the notes after them.", "values": {"host_band_gap_eV": 1.25, "stable_charges": [1, -1], "transition_levels": [{"charges": "+1/-1", "above_valence_band_eV": null, "below_conduction_band_eV": null}]}, "structure": {"cell": {"a": 13.063, "b": 3.724, "c": 10.424, "beta": 91.78}, "sites": [["In", "4i", 0.0912, 0, 0.4362], ["Si", "4i", 0.403, 0, 0.2054], ["Se", "4i", 0.1432, 0, 0.9197], ["Se", "4i", 0.3118, 0, 0.3888], ["Se", "4i", 0.4239, 0, 0.7574]], "relaxed_in": "r²SCAN+rVV10", "starting_structure": "a calculated one from the Alexandria database"}, "ground_state": {"method": "r²SCAN+rVV10", "program": "our DFT code", "energy_above_hull_meV_per_atom": 112, "magnetic_order": "none"}, "notes_on_the_results": {"notes": ["Charges from +1 to −1 were calculated, in a supercell of 50 atoms whose images lie 10.4 Å apart. There, at one mean-value k-point, away from Γ, VASP relaxed eleven defect structures with PBEsol, and then, with r²SCAN+rVV10, the best at each charge that the defect held. A relaxation stops, often at its first step in the second functional, once it is predicted to gain under 4 meV more in the first or 8 meV in the second, and that gain is counted. One that runs out of steps may have up to 50 meV left. The size correction (after Kumagai and Oba) uses a static permittivity of 8.6 to 19.3 by axis. Of three sites it is on the one that is lowest at a charge of −1, by 0.15 and 0.27 eV in PBEsol. Its other charges were started only there, and on another site its levels may differ.", "VASP then ran HSE06 on four of the defect's structures and on the perfect cell, with the atoms held. Those are the states that were stable in r²SCAN or might become so, and the hybrid hasn't tested any other charge. The valence-band top is the perfect cell's highest level, moved by HSE06's own step from its k-point to the true top, and the gap of 1.3 eV is HSE06's by our DFT code. The step from the perfect cell's highest filled level to the valence-band top is 0.39 eV, by two HSE06 runs in our DFT code on r²SCAN+rVV10's structures: the perfect supercell at its one k-point, and the crystal's own cell on a k-mesh. Having only one k-point shifts that level, usually downwards through the exact exchange, and counting the step from it cancels that error.", "As the Fermi level rises through the gap, the defect's charge goes from +1 to −1.", "At a charge of −1, it has 2 Si at 1.66 Å, where Se had 2 Si at 2.34 Å, and lies 0.8 Å off the site. At a charge of +1, it has 2 Si at 1.65 Å, where Se had 2 Si at 2.34 Å, and lies 0.8 Å off the site.", "With two or more holes, this defect may have a lower structure than the search found, since the atoms around it can then bond or move in more ways than were tried. So the values that this is likeliest to change aren't given, and the others are for the structures that were found.", "The remaining notes are on the crystal's structure and ground state.", "The crystal lies 112 meV per atom above another structure of this formula, one built by analogy with a form of InSiTe₃, in space group P-31m.", "At its size, the gap in r²SCAN+rVV10 is typically 20 to 40% too narrow, by our tests, and can be under half the real one."]}, "run_times": {"this_property": ["Our DFT code, r²SCAN single point, 2 runs (10 atoms): 14 s (40 k-points) and 23 s (160 k-points) on 4 vCPUs (AMD EPYC).", "Our DFT code, r²SCAN single point with band energies (10 atoms, 40 k-points, bands at 100 k-points): 13 s on 16 vCPUs (AMD EPYC).", "Our DFT code, r²SCAN single point with band energies, 2 runs (10 atoms, 40 k-points): 21 s (bands at 54 k-points) and 25 s (bands at 50 k-points) on 4 vCPUs (AMD EPYC).", "Our DFT code, HSE06 single point with band energies (10 atoms, 80 k-points, bands at 4 k-points): 3.2 min on 16 vCPUs (AMD EPYC).", "Our DFT code, r²SCAN single point with band energies (10 atoms, 96 k-points, bands at 4 k-points): 28 s on 4 vCPUs (Intel Xeon).", "Our DFT code, r²SCAN DFPT Γ-point phonons, permittivity and Born charges with their ground state (10 atoms, 96 k-points, further k-points of its own for the field's response): 44 s on 16 vCPUs (AMD EPYC).", "pydefect, finite-size charge corrections, 35 runs: 2 to 4 s each on 4 vCPUs, summing to 96 s.", "Our DFT code, HSE06 single point of the perfect supercell for the step to the valence-band top (50 atoms, 1 k-point): 27 s on 16 vCPUs (Intel Xeon).", "Our DFT code, HSE06 single point with band edges for the step to the valence-band top (10 atoms, 84 k-points): 24 s on 16 vCPUs (Intel Xeon).", "Its runs, timed or not, include those on the perfect crystal, and the semilocal search for the defect's structures."]}}